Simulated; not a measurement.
{"formula": "Sc2Rh3Ir3", "space_group": "Pmmm", "property": "orbital make-up of the electronic states", "method": {"name": "r²SCAN, with Löwdin's projections of the states", "program": "our DFT code", "known_error": "In our tests on 61 crystals, our DFT code and VASP agreed within 0.05 eV on a centre and 1 point on a share nine times in ten, but another choice of orbitals often changes a share by 10 to 60% of itself, and typically moves a centre by 0.1 eV, or by 0.3 for an early metal's d and 0.7 for a metal's p."}, "notes": ["Our DFT code projects the states on free atoms' orbitals, made orthogonal by Löwdin's method, and our own script averages over energy, so counts and shares are approximate.", "A shell's centre is the mean energy of the middle 80% of its filled states, over all its element's atoms, and its marks are the means around their 10% and 90% points. Its count includes its share of the bonds, so a formally empty shell has one too.", "Energies are from the Fermi level, and states are counted down to −12 eV, or −17 for Sc 3d. A shell may have gaps between its marks, so its centre is a mean and needn't be a level. Weight in a distant band can pull a mark far out, and the centre too.", "Densities of states are of both spins, and are converged to about 5%, except beside narrow peaks and in dips. Those at the Fermi level are averaged over about 0.1 eV, so beside a steep edge they take in its tail.", "The rest of the states lies in shells that aren't named, such as most elements' outer s, or in no orbital, as between the atoms. Most metals' empty p shells aren't projected on, so their neighbours' counts and shares take in part of that weight.", "The d shell of Sc is wide enough to take in part of the neighbours' states, so its weight in the filled states and at the Fermi level can be too high.", "These states are calculated without spin–orbit coupling, which would split Ir 5d."], "structure": {"cell": {"a": 3.9, "b": 3.937, "c": 7.771}, "sites": [["Sc", "2q", 0, 0, 0.2487], ["Rh", "1b", 0.5, 0, 0], ["Rh", "1d", 0.5, 0, 0.5], ["Rh", "1e", 0, 0.5, 0], ["Ir", "1g", 0, 0.5, 0.5], ["Ir", "2t", 0.5, 0.5, 0.2509]], "relaxed_in": "r²SCAN", "starting_structure": "a calculated one from the Alexandria database"}, "values": {"filled_shells": {"Sc 3d": {"electrons_per_atom": 1.9, "centre_eV": -2.73, "lower_mark_eV": -5.1, "upper_mark_eV": -0.6}, "Rh 4d": {"electrons_per_atom": 8.3, "centre_eV": -2.63, "lower_mark_eV": -4.8, "upper_mark_eV": -0.8}, "Ir 5d": {"electrons_per_atom": 8.0, "centre_eV": -2.88, "lower_mark_eV": -5.0, "upper_mark_eV": -0.7}}, "states_at_the_fermi_level_per_eV_per_atom": 0.98, "mean_states_per_eV_per_atom_in_ranges_from_the_fermi_level": {"−1.5 to 0 eV": 1.22, "−0.3 to 0 eV": 0.83, "0 to 0.3 eV": 0.86, "0 to 1.5 eV": 0.62}, "shares_at_the_fermi_level_percent": {"Ir 5d": 37, "Rh 4d": 31, "Sc 3d": 14, "the rest": 18}, "states_at_the_fermi_level_per_eV_per_atom_of_its_element": {"Sc 3d": 0.53, "Rh 4d": 0.81, "Ir 5d": 0.97}}, "ground_state": {"method": "r²SCAN", "program": "our DFT code", "energy_above_hull_meV_per_atom": 6, "magnetic_order": "none"}, "notes_on_the_results": {"notes": ["Within 1.5 eV of the Fermi level the density of states, per eV and atom and averaged over about 0.1 eV, is highest (1.81) at −0.90 eV. Within 1.5 eV of the Fermi level it is lowest (0.22) at the upper end of that range."]}, "run_times": {"this_property": ["Our DFT code, r²SCAN single point with density of states (8 atoms, 405 k-points, 2,601-point k-mesh for the density of states): 25 s on 16 vCPUs (Intel Xeon)."]}}